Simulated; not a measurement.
{"formula": "CaNb4O6", "space_group": "P4/mmm", "property": "Bader charges", "method": {"name": "r²SCAN, with Bader's analysis of the density", "program": "our DFT code", "known_error": "In our tests on over 100 crystals, our DFT code's and VASP's mean charges of an element differed by 0.01 e in the median, and by about 0.3 e at most, in perchlorates, where our DFT code's match a calculation with all the electrons."}, "notes": ["Sites are numbered by element in the order of the structure's list, and are given only where an element's atoms differ by 0.05 e or more.", "A Bader charge is not an oxidation state: in a salt it's usually smaller, and in an alloy it also counts how the atoms share the space.", "Our own script averages the atoms' charges, and gives any maximum of the density on a bond between two like atoms of a non-metal or metalloid to those atoms.", "Electrons between the atoms, as in an electride, count as an atom's unless the density has a maximum there."], "structure": {"cell": {"a": 4.164, "c": 8.003}, "sites": [["Ca", "1a", 0, 0, 0], ["Nb", "2e", 0, 0.5, 0.5], ["Nb", "2h", 0.5, 0.5, 0.2498], ["O", "1b", 0, 0, 0.5], ["O", "1c", 0.5, 0.5, 0], ["O", "4i", 0, 0.5, 0.2327]], "relaxed_in": "r²SCAN", "starting_structure": "a calculated one from the Alexandria database"}, "values": {"mean_charges_e": {"Ca": 1.69, "Nb": 1.57, "O": -1.33}, "charges_of_unlike_sites_e": {"Nb1": 1.2, "Nb2": 1.94}, "mean_basin_volumes_Å3": {"Ca": 13.6, "Nb": 12.3, "O": 12.7}}, "ground_state": {"method": "r²SCAN", "program": "our DFT code", "energy_above_hull_meV_per_atom": 94, "magnetic_order": "none"}, "run_times": {"this_property": ["Our DFT code, r²SCAN single point with Bader charges (11 atoms, 600 k-points): 19 s on 4 vCPUs (AMD EPYC)."]}}